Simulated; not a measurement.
{"formula": "Pd2InTe3", "space_group": "P-3m1", "property": "orbital make-up of the electronic states", "method": {"name": "r²SCAN+rVV10, with Löwdin's projections of the states", "program": "our DFT code", "known_error": "In our tests on 61 crystals, our DFT code and VASP agreed within 0.05 eV on a centre and 1 point on a share nine times in ten, but another choice of orbitals often changes a share by 10 to 60% of itself, and typically moves a centre by 0.1 eV, or by 0.3 for an early metal's d and 0.7 for a metal's p."}, "notes": ["Our DFT code projects the states on free atoms' orbitals, made orthogonal by Löwdin's method, and our own script averages over energy, so counts and shares are approximate.", "A shell's centre is the mean energy of the middle 80% of its filled states, over all its element's atoms, and its marks are the means around their 10% and 90% points. Its count includes its share of the bonds, so a formally empty shell has one too.", "Energies are from the Fermi level, and states are counted down to −12 eV, or −17 for In 5s, In 5p, Te 5s and Te 5p. A shell may have gaps between its marks, so its centre is a mean and needn't be a level. Weight in a distant band can pull a mark far out, and the centre too.", "Densities of states are of both spins, and are converged to about 5%, except beside narrow peaks and in dips. Those at the Fermi level are averaged over about 0.1 eV, so beside a steep edge they take in its tail.", "The rest of the states lies in shells that aren't named, such as most elements' outer s, or in no orbital, as between the atoms. Most metals' empty p shells aren't projected on, so their neighbours' counts and shares take in part of that weight.", "These states are calculated without spin–orbit coupling, which would split In 5p and Te 5p."], "structure": {"cell": {"a": 7.983, "c": 5.331}, "sites": [["Pd", "1a", 0, 0, 0], ["Pd", "3e", 0.5, 0, 0], ["In", "2d", "1/3", "2/3", 0.3077], ["Te", "6i", 0.1709, 0.8291, 0.7444]], "relaxed_in": "r²SCAN+rVV10", "starting_structure": "a calculated one from the Open Quantum Materials Database"}, "values": {"filled_shells": {"Pd 4d": {"electrons_per_atom": 9.2, "centre_eV": -3.8, "lower_mark_eV": -5.4, "upper_mark_eV": -2.3}, "In 5s": {"electrons_per_atom": 1.6, "centre_eV": -4.84, "lower_mark_eV": -6.9, "upper_mark_eV": -1.0}, "In 5p": {"electrons_per_atom": 1.5, "centre_eV": null, "lower_mark_eV": null, "upper_mark_eV": -0.9}, "Te 5s": {"electrons_per_atom": 1.8, "centre_eV": -11.8, "lower_mark_eV": -12.8, "upper_mark_eV": -6.8}, "Te 5p": {"electrons_per_atom": 4.1, "centre_eV": -3.51, "lower_mark_eV": -6.0, "upper_mark_eV": -1.1}}, "states_at_the_fermi_level_per_eV_per_atom": 0.39, "mean_states_per_eV_per_atom_in_ranges_from_the_fermi_level": {"−1.5 to 0 eV": 0.39, "−0.3 to 0 eV": 0.22, "0 to 0.3 eV": 0.52, "0 to 1.5 eV": 0.5}, "shares_at_the_fermi_level_percent": {"Te 5p": 46, "Pd 4d": 25, "In 5p": 14, "Te 5s": 6, "In 5s": 5, "the rest": 4}, "states_at_the_fermi_level_per_eV_per_atom_of_its_element": {"Pd 4d": 0.29, "In 5s": 0.12, "In 5p": 0.33, "Te 5s": 0.046, "Te 5p": 0.36}}, "ground_state": {"method": "r²SCAN+rVV10", "program": "our DFT code", "energy_above_hull_meV_per_atom": 8, "magnetic_order": "none"}, "notes_on_the_results": {"notes": ["Part of In 5p lies far down, among the s bands, which pull its lower mark down to −11.8 eV, and can pull its centre too, which comes out at −4.22 eV, so neither is given as a value.", "Within 1.5 eV of the Fermi level the density of states, per eV and atom and averaged over about 0.1 eV, is highest (0.72) at −1.25 eV. Within 1.5 eV of the Fermi level it is lowest (0.18) at −0.25 eV."]}, "run_times": {"this_property": ["Our DFT code, r²SCAN+rVV10 single point with density of states (12 atoms, 175 k-points, 1,300-point k-mesh for the density of states): 34 s on 16 vCPUs (AMD EPYC)."]}}